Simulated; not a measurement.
{"formula": "Ag3Bi3TiSe8", "space_group": "R-3m", "property": "large polarons", "method": {"name": "r²SCAN+rVV10, by Fröhlich's model and Feynman's solution of it, from the band masses, the Born charges and the vibrations at Γ, with the response to a field in r²SCAN", "program": "dft", "known_error": "In our tests on six simple semiconductors and halides, the electrons' coupling lay within 20% of the value that follows from measurements in five (listed by Devreese, arXiv:cond-mat/0004497) and was half of it in CuCl (whose measured phonon we took from memory), and holes, edges of d or f bands and compounds of Pb, Bi or Po weren't tested."}, "notes": ["Spin–orbit coupling is left out. Where an edge is made of the levels of Bi or Se, other than s levels, it can change that carrier's mass severalfold, and the other values change with the mass.", "Masses are in electron masses, at the polar phonons' energy from each band edge, and α is the Fröhlich coupling. The model leaves out short-range forces, which can trap a carrier whatever its α.", "Here k is in the reciprocal vectors of the cell that is given.", "The remaining notes are on the crystal's structure and ground state.", "r²SCAN+rVV10 puts Cu's and Ag's filled d levels too high, so such a compound's gap is typically 0.6 to 1.1 eV too narrow, and can close.", "With spin–orbit coupling a gap in r²SCAN+rVV10 is usually too narrow, so it needn't be nearer the real one than the gap without."], "caution": "Some of these results are doubtful; see the notes after them.", "values": {"electron_frohlich_coupling": null, "electron_polaron_binding_meV": null, "electron_polaron_mass_m_e": null, "hole_frohlich_coupling": null, "hole_polaron_binding_meV": null, "hole_polaron_mass_m_e": null, "mean_longitudinal_polar_phonon_meV": null}, "structure": {"cell": {"a": 8.149, "c": 19.68}, "sites": [["Ag", "9d", 0.5, 0, 0.5], ["Bi", "9e", 0.5, 0, 0], ["Ti", "3a", 0, 0, 0], ["Se", "6c", 0, 0, 0.2435], ["Se", "18h", 0.15, 0.85, 0.0784]], "relaxed_in": "r²SCAN+rVV10", "starting_structure": "a calculated one from the Alexandria database"}, "ground_state": {"method": "r²SCAN+rVV10", "program": "dft", "energy_above_hull_meV_per_atom": 38, "magnetic_order": "none"}, "notes_on_the_results": {"notes": ["A polar vibration is so soft that the coupling depends on small errors in the forces. The lowest polar one lies at 14 cm⁻¹, and its kinetic energy is 61% Bi, 16% Ag and 14% Se. Adding (2.5 meV)² to the square of each vibration's energy changes the coupling by more than our limit of 8%.", "ε∞ is 21.44 and ε₀ is too large to be sure of, and 1/ε∞ − 1/ε₀, as a mean over directions, is 0.0445. The longitudinal polar modes that screen most lie between 6 and 26 meV. One mean stands for them only roughly. Of all this, only ε∞ counts as a value.", "Electrons, at the zone-boundary point k = (0.5, 0, 0.5): the conductivity mass is 1.1, and α uses ⟨√m⟩² = 1.8. Summed over the polar modes, α is 1.81, and with a mean phonon of 15 meV the length √(ħ/2mω) is 11.7 Å. The polaron is bound by 28.6 meV, and its mass is 1.7. With the band's anisotropy, the coupling is taken to add to the polaron's mass as α = 2.08 would in a round band. By direction and band, the masses run from about 0.87 to 18 or more, so one mass stands for them only roughly. None of these numbers for the electrons counts as a value, since they rest on that soft vibration, and since their band is so far from a parabola that the fitted conductivity mass may be far too light, and since in r²SCAN+rVV10 another valley at a point near k = (0.01, 0.21, 0.42), or a flat stretch of the band, lies within 0.05 eV of their edge, and the model leaves that out.", "Holes, at the zone-boundary point k = (0, 0.5, 1): the conductivity mass is 0.16, and α uses ⟨√m⟩² = 0.20. Summed over the polar modes, α is 0.67, and with a mean phonon of 14 meV the length √(ħ/2mω) is 36.1 Å. The polaron is bound by 9.6 meV, and its mass is 0.19. With the band's anisotropy, the coupling is taken to add to the polaron's mass as α = 0.81 would in a round band. By direction and band, the masses run from about 0.075 to 0.55 or more, so one mass stands for them only roughly. None of these numbers for the holes counts as a value, since they rest on that soft vibration.", "The lowest vibration at Γ, at 14 cm⁻¹, is too near zero to tell whether the crystal would distort.", "With so narrow a calculated gap, ε∞ and a light band's mass can be far off, and the polarons' values with them."]}, "run_times": {"this_property": ["r²SCAN+rVV10 finite-difference Γ-point phonons with their ground state, 2 runs (15 atoms): 4.1 min (5×5×5 k-mesh) and 16 min (432 k-points) on 16 vCPUs (Intel Xeon).", "r²SCAN DFPT permittivity and Born charges with their ground state (15 atoms, 5×5×5 k-mesh, 9×9×9 k-mesh for the density and further k-points of its own for the field's response): 3.6 min on 16 vCPUs (Intel Xeon).", "r²SCAN+rVV10 single point with band energies, 4 runs (15 atoms, 4×4×4 k-mesh): from 5 s (bands at 20 k-points) to 34 s (bands at 98 k-points) on 16 vCPUs, summing to 60 s.", "Together these used 6.6 vCPU-hours."]}}